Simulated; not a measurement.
{"formula": "Sc5MgZn3", "space_group": "P6_3/mcm", "property": "Bader charges", "method": {"name": "r²SCAN, with Bader's analysis of the density", "program": "our DFT code", "known_error": "In our tests on over 100 crystals, our DFT code's and VASP's mean charges of an element differed by 0.01 e in the median, and by about 0.3 e at most, in perchlorates, where our DFT code's match a calculation with all the electrons."}, "notes": ["Sites are numbered by element in the order of the structure's list, and are given only where an element's atoms differ by 0.05 e or more.", "A Bader charge is not an oxidation state: in a salt it's usually smaller, and in an alloy it also counts how the atoms share the space.", "Our own script averages the atoms' charges, and gives any maximum of the density on a bond between two like atoms of a non-metal or metalloid to those atoms.", "Electrons between the atoms, as in an electride, count as an atom's unless the density has a maximum there."], "caution": "Some of these results are doubtful; see the notes after them.", "structure": {"cell": {"a": 8.283, "c": 6.104}, "sites": [["Sc", "4d", "1/3", "2/3", 0], ["Sc", "6g", 0.3225, 0, 0.25], ["Mg", "2b", 0, 0, 0], ["Zn", "6g", 0.6526, 0, 0.25]], "relaxed_in": "r²SCAN", "starting_structure": "a calculated one from the Alexandria database"}, "values": {"mean_charges_e": {"Sc": 1.28, "Mg": null, "Zn": -2.47}, "charges_of_unlike_sites_e": {"Sc1": 1.24, "Sc2": 1.31}, "mean_basin_volumes_Å3": {"Sc": 13.8, "Mg": 9.4, "Zn": 33.8}, "electrons_outside_the_atoms_per_formula_unit": null}, "ground_state": {"method": "r²SCAN", "program": "our DFT code", "energy_above_hull_meV_per_atom": 46, "magnetic_order": "none"}, "notes_on_the_results": {"notes": ["The density has maxima away from the nuclei, whose 0.20 electrons per formula unit belong to no atom.", "Some are so faint that a small change of the density could remove them. Mg has +1.19 e with them and about +0.99 without, so its charge is not settled."]}, "run_times": {"this_property": ["Our DFT code, r²SCAN single point with Bader charges (18 atoms, 288 k-points): 89 s on 4 vCPUs (Intel Xeon)."]}}